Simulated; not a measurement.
{"material": "amorphous Ga₀.₇Hf₀.₃O₁.₂N₀.₃ on GaN", "family": "amorphous insulators on GaN and silicon carbide", "design": {"channel": "GaN", "host": "Ga", "guest": "Hf", "share": 0.3, "nitrogen": 0.2}, "what": "one periodic stack of amorphous Ga₀.₇Hf₀.₃O₁.₂N₀.₃ and GaN(0001), with two interfaces", "formula": "Ga155Hf15H18N137O66", "method": "Quenched from the melt with the learned potential PET-MAD, and partly relaxed in r²SCAN with the channel's inner planes held. The barriers use this stack's line-up, HSE06 edges for the channel, and dielectric-dependent PBE0 edges for the vibrating glass. The channel is two mirrored halves, whose backs are capped with hydrogen and face each other across a gap.", "check_against_measurements": {"summary": "Barriers for holes were compared with 18 photoemission values from three groups, mostly of simple oxides on GaN. A change of insulator within one group's values was 0.63 eV off, against 1.03 eV for predicting no change, but among the metal oxides alone it was hardly better than predicting no change. Barriers for electrons failed the same check (1.6 eV off, no better than no change), and oxynitrides, the interface's own dipole and the other properties are unchecked.", "properties": {"barrier for holes": {"bar": "missed, with an error in a change of 0.63 eV, where 0.5 was allowed and predicting no change gives 1.03", "least_change_taken_as_resolved": "0.65 eV"}}, "failed": {"barrier for electrons": "an error in a change of 1.63 eV, against a bar of 0.50 and 1.60 for predicting no change"}}, "known_limit": "Against 12 measured cases on GaN and SiC, ten of this method's conduction edges were within about 0.8 eV, as often high as low. MgO's was about 3 eV too low, and that of an oxide of Al and Ti 1.5 eV too high. So a change in the barrier for electrons between insulators was no better than predicting none.", "caveats": ["By our own rule, a cell is partly crystallised if its cations' strongest Bragg peak is over half a perfect crystal's. Glassy ones have 0.15 to 0.4 of it, and some lie between.", "The hybrid's gaps of these glasses can miss those of real films by about 2 eV either way. Silica's is 9.9 eV against a measured 8.9 (Afanas'ev and Stesmans, 2000), and MgO's barriers on GaN are 2.3 eV for holes and 0.1 for electrons, against a measured 1.2 and 2.8 (Supardan and colleagues, 2019)."], "against_photoemission": "This very pair wasn't compared. In the check's Ga₂O₃ on GaN, the insulator's conduction edge over the channel's valence edge is 0.38 eV below one group's measured value, and the barrier for holes is within 0.1 eV of one group's measured value. Nitrogen moves the valence edge, and this design may miss by another amount.", "quench_ps": 14.1, "partly_crystallised": false, "strongest_bragg_peak_of_the_cations": 0.328, "barriers_ev": {"electrons": 0.904, "holes": 0.253}, "r2scan_gap_at_one_k_point_ev": 1.732, "largest_force_left_ev_angstrom": 0.123, "structure_from_learned_potential": {"lattice_angstrom": [[9.567, 5.524, 0.0], [-9.567, 5.524, 0.0], [0.0, 0.0, 46.522]], "sites_fractional": [["Ga", 0.9989, 0.4934, 0.6001], ["Ga", 0.1673, 0.8265, 0.6022], ["Ga", 0.9979, 0.9921, 0.6021], ["Ga", 0.1661, 0.3278, 0.6027], ["Ga", 0.3316, 0.6603, 0.6011], ["Ga", 0.3322, 0.159, 0.602], ["Ga", 0.4986, 0.4916, 0.6029], ["Ga", 0.6653, 0.8298, 0.6029], ["Ga", 0.4975, 0.9939, 0.6022], ["Ga", 0.664, 0.3268, 0.6063], ["Ga", 0.8347, 0.6598, 0.6044], ["Ga", 0.8345, 0.1612, 0.6033], ["N", 0.1654, 0.6608, 0.5882], ["N", 0.3316, 0.9926, 0.5884], ["N", 0.1652, 0.1608, 0.5896], ["N", 0.333, 0.494, 0.5888], ["N", 0.4987, 0.828, 0.5887], ["N", 0.501, 0.3264, 0.5894], ["N", 0.6674, 0.6621, 0.5909], ["N", 0.8317, 0.9945, 0.5886], ["N", 0.6661, 0.1629, 0.5903], ["N", 0.8286, 0.4913, 0.5898], ["N", 0.9998, 0.8255, 0.5893], ["N", 0.9999, 0.3267, 0.5884], ["Ga", 0.1667, 0.6664, 0.5466], ["Ga", 0.3332, 0.999, 0.5468], ["Ga", 0.1665, 0.166, 0.5473], ["Ga", 0.3333, 0.499, 0.5471], ["Ga", 0.5002, 0.8331, 0.547], ["Ga", 0.501, 0.3324, 0.5476], ["Ga", 0.6671, 0.6662, 0.548], ["Ga", 0.8329, 0.9996, 0.5471], ["Ga", 0.667, 0.1672, 0.548], ["Ga", 0.8316, 0.4984, 0.5476], ["Ga", 0.9997, 0.8319, 0.5474], ["Ga", 0.9999, 0.3319, 0.5469], ["N", 0.0, 0.5, 0.5335], ["N", 0.1667, 0.8333, 0.5335], ["N", 0.0, 0.0, 0.5335], ["N", 0.1667, 0.3333, 0.5335], ["N", 0.3333, 0.6667, 0.5335], ["N", 0.3333, 0.1667, 0.5335], ["N", 0.5, 0.5, 0.5335], ["N", 0.6667, 0.8333, 0.5335], ["N", 0.5, 0.0, 0.5335], ["N", 0.6667, 0.3333, 0.5335], ["N", 0.8333, 0.6667, 0.5335], ["N", 0.8333, 0.1667, 0.5335], ["Ga", 0.0, 0.5, 0.4914], ["Ga", 0.1667, 0.8333, 0.4914], ["Ga", 0.0, 0.0, 0.4914], ["Ga", 0.1667, 0.3333, 0.4914], ["Ga", 0.3333, 0.6667, 0.4914], ["Ga", 0.3333, 0.1667, 0.4914], ["Ga", 0.5, 0.5, 0.4914], ["Ga", 0.6667, 0.8333, 0.4914], ["Ga", 0.5, 0.0, 0.4914], ["Ga", 0.6667, 0.3333, 0.4914], ["Ga", 0.8333, 0.6667, 0.4914], ["Ga", 0.8333, 0.1667, 0.4914], ["N", 0.1667, 0.6667, 0.4777], ["N", 0.3333, 1.0, 0.4777], ["N", 0.1667, 0.1667, 0.4777], ["N", 0.3333, 0.5, 0.4777], ["N", 0.5, 0.8333, 0.4777], ["N", 0.5, 0.3333, 0.4777], ["N", 0.6667, 0.6667, 0.4777], ["N", 0.8333, 1.0, 0.4777], ["N", 0.6667, 0.1667, 0.4777], ["N", 0.8333, 0.5, 0.4777], ["N", 0.0, 0.8333, 0.4777], ["N", 1.0, 0.3333, 0.4777], ["Ga", 0.1667, 0.6667, 0.4356], ["Ga", 0.3333, 1.0, 0.4356], ["Ga", 0.1667, 0.1667, 0.4356], ["Ga", 0.3333, 0.5, 0.4356], ["Ga", 0.5, 0.8333, 0.4356], ["Ga", 0.5, 0.3333, 0.4356], ["Ga", 0.6667, 0.6667, 0.4356], ["Ga", 0.8333, 1.0, 0.4356], ["Ga", 0.6667, 0.1667, 0.4356], ["Ga", 0.8333, 0.5, 0.4356], ["Ga", 0.0, 0.8333, 0.4356], ["Ga", 1.0, 0.3333, 0.4356], ["N", 0.0, 0.5, 0.4219], ["N", 0.1667, 0.8333, 0.4219], ["N", 0.0, 0.0, 0.4219], ["N", 0.1667, 0.3333, 0.4219], ["N", 0.3333, 0.6667, 0.4219], ["N", 0.3333, 0.1667, 0.4219], ["N", 0.5, 0.5, 0.4219], ["N", 0.6667, 0.8333, 0.4219], ["N", 0.5, 0.0, 0.4219], ["N", 0.6667, 0.3333, 0.4219], ["N", 0.8333, 0.6667, 0.4219], ["N", 0.8333, 0.1667, 0.4219], ["Ga", 0.0, 0.5, 0.3798], ["Ga", 0.1667, 0.8333, 0.3798], ["Ga", 0.0, 0.0, 0.3798], ["Ga", 0.1667, 0.3333, 0.3798], ["Ga", 0.3333, 0.6667, 0.3798], ["Ga", 0.3333, 0.1667, 0.3798], ["Ga", 0.5, 0.5, 0.3798], ["Ga", 0.6667, 0.8333, 0.3798], ["Ga", 0.5, 0.0, 0.3798], ["Ga", 0.6667, 0.3333, 0.3798], ["Ga", 0.8333, 0.6667, 0.3798], ["Ga", 0.8333, 0.1667, 0.3798], ["N", 0.1667, 0.6667, 0.366], ["N", 0.3333, 1.0, 0.366], ["N", 0.1667, 0.1667, 0.366], ["N", 0.3333, 0.5, 0.366], ["N", 0.5, 0.8333, 0.366], ["N", 0.5, 0.3333, 0.366], ["N", 0.6667, 0.6667, 0.366], ["N", 0.8333, 1.0, 0.366], ["N", 0.6667, 0.1667, 0.366], ["N", 0.8333, 0.5, 0.366], ["N", 0.0, 0.8333, 0.366], ["N", 1.0, 0.3333, 0.366], ["H", 0.3333, 1.0, 0.3441], ["H", 0.1667, 0.1667, 0.3441], ["H", 0.3333, 0.5, 0.3441], ["H", 0.5, 0.8333, 0.3441], ["H", 0.6667, 0.6667, 0.3441], ["H", 0.6667, 0.1667, 0.3441], ["H", 0.8333, 0.5, 0.3441], ["H", 0.0, 0.8333, 0.3441], ["H", 1.0, 0.3333, 0.3441], ["Ga", 0.999, 0.4982, 0.9997], ["Ga", 0.1653, 0.8279, 0.0018], ["Ga", 0.0073, 0.9992, 0.9998], ["Ga", 0.1704, 0.3305, 0.9997], ["Ga", 0.3333, 0.6636, 0.0001], ["Ga", 0.3389, 0.1667, 0.0022], ["Ga", 0.5056, 0.5002, 0.9984], ["Ga", 0.67, 0.8342, 0.9989], ["Ga", 0.4995, 0.9982, 0.0014], ["Ga", 0.6746, 0.3346, 0.0012], ["Ga", 0.8288, 0.6654, 0.9991], ["Ga", 0.8389, 0.1625, 0.0005], ["N", 0.1666, 0.6624, 0.014], ["N", 0.3327, 0.9961, 0.0147], ["N", 0.1701, 0.1657, 0.0141], ["N", 0.3359, 0.4976, 0.0132], ["N", 0.5009, 0.8319, 0.0136], ["N", 0.5061, 0.3342, 0.0138], ["N", 0.6639, 0.6671, 0.0144], ["N", 0.8389, 0.9971, 0.0134], ["N", 0.6701, 0.1633, 0.0133], ["N", 0.8372, 0.5029, 0.0144], ["N", 0.001, 0.8314, 0.0139], ["N", 0.0034, 0.3324, 0.0131], ["Ga", 0.1666, 0.6657, 0.056], ["Ga", 0.3331, 0.9993, 0.0565], ["Ga", 0.1665, 0.1665, 0.056], ["Ga", 0.3343, 0.4997, 0.0554], ["Ga", 0.5004, 0.8326, 0.0557], ["Ga", 0.5013, 0.3347, 0.0558], ["Ga", 0.6662, 0.6666, 0.0556], ["Ga", 0.8338, 0.9989, 0.0556], ["Ga", 0.6672, 0.1663, 0.0558], ["Ga", 0.8344, 0.5013, 0.0559], ["Ga", 0.9995, 0.8328, 0.0557], ["Ga", 0.0009, 0.3337, 0.0555], ["N", 0.0, 0.5, 0.0696], ["N", 0.1667, 0.8333, 0.0696], ["N", 0.0, 0.0, 0.0696], ["N", 0.1667, 0.3333, 0.0696], ["N", 0.3333, 0.6667, 0.0696], ["N", 0.3333, 0.1667, 0.0696], ["N", 0.5, 0.5, 0.0696], ["N", 0.6667, 0.8333, 0.0696], ["N", 0.5, 0.0, 0.0696], ["N", 0.6667, 0.3333, 0.0696], ["N", 0.8333, 0.6667, 0.0696], ["N", 0.8333, 0.1667, 0.0696], ["Ga", 0.0, 0.5, 0.1117], ["Ga", 0.1667, 0.8333, 0.1117], ["Ga", 0.0, 0.0, 0.1117], ["Ga", 0.1667, 0.3333, 0.1117], ["Ga", 0.3333, 0.6667, 0.1117], ["Ga", 0.3333, 0.1667, 0.1117], ["Ga", 0.5, 0.5, 0.1117], ["Ga", 0.6667, 0.8333, 0.1117], ["Ga", 0.5, 0.0, 0.1117], ["Ga", 0.6667, 0.3333, 0.1117], ["Ga", 0.8333, 0.6667, 0.1117], ["Ga", 0.8333, 0.1667, 0.1117], ["N", 0.1667, 0.6667, 0.1254], ["N", 0.3333, 1.0, 0.1254], ["N", 0.1667, 0.1667, 0.1254], ["N", 0.3333, 0.5, 0.1254], ["N", 0.5, 0.8333, 0.1254], ["N", 0.5, 0.3333, 0.1254], ["N", 0.6667, 0.6667, 0.1254], ["N", 0.8333, 1.0, 0.1254], ["N", 0.6667, 0.1667, 0.1254], ["N", 0.8333, 0.5, 0.1254], ["N", 0.0, 0.8333, 0.1254], ["N", 1.0, 0.3333, 0.1254], ["Ga", 0.1667, 0.6667, 0.1675], ["Ga", 0.3333, 1.0, 0.1675], ["Ga", 0.1667, 0.1667, 0.1675], ["Ga", 0.3333, 0.5, 0.1675], ["Ga", 0.5, 0.8333, 0.1675], ["Ga", 0.5, 0.3333, 0.1675], ["Ga", 0.6667, 0.6667, 0.1675], ["Ga", 0.8333, 1.0, 0.1675], ["Ga", 0.6667, 0.1667, 0.1675], ["Ga", 0.8333, 0.5, 0.1675], ["Ga", 0.0, 0.8333, 0.1675], ["Ga", 1.0, 0.3333, 0.1675], ["N", 0.0, 0.5, 0.1812], ["N", 0.1667, 0.8333, 0.1812], ["N", 0.0, 0.0, 0.1812], ["N", 0.1667, 0.3333, 0.1812], ["N", 0.3333, 0.6667, 0.1812], ["N", 0.3333, 0.1667, 0.1812], ["N", 0.5, 0.5, 0.1812], ["N", 0.6667, 0.8333, 0.1812], ["N", 0.5, 0.0, 0.1812], ["N", 0.6667, 0.3333, 0.1812], ["N", 0.8333, 0.6667, 0.1812], ["N", 0.8333, 0.1667, 0.1812], ["Ga", 0.0, 0.5, 0.2233], ["Ga", 0.1667, 0.8333, 0.2233], ["Ga", 0.0, 0.0, 0.2233], ["Ga", 0.1667, 0.3333, 0.2233], ["Ga", 0.3333, 0.6667, 0.2233], ["Ga", 0.3333, 0.1667, 0.2233], ["Ga", 0.5, 0.5, 0.2233], ["Ga", 0.6667, 0.8333, 0.2233], ["Ga", 0.5, 0.0, 0.2233], ["Ga", 0.6667, 0.3333, 0.2233], ["Ga", 0.8333, 0.6667, 0.2233], ["Ga", 0.8333, 0.1667, 0.2233], ["N", 0.1667, 0.6667, 0.2371], ["N", 0.3333, 1.0, 0.2371], ["N", 0.1667, 0.1667, 0.2371], ["N", 0.3333, 0.5, 0.2371], ["N", 0.5, 0.8333, 0.2371], ["N", 0.5, 0.3333, 0.2371], ["N", 0.6667, 0.6667, 0.2371], ["N", 0.8333, 1.0, 0.2371], ["N", 0.6667, 0.1667, 0.2371], ["N", 0.8333, 0.5, 0.2371], ["N", 0.0, 0.8333, 0.2371], ["N", 1.0, 0.3333, 0.2371], ["H", 0.3333, 1.0, 0.259], ["H", 0.1667, 0.1667, 0.259], ["H", 0.3333, 0.5, 0.259], ["H", 0.5, 0.8333, 0.259], ["H", 0.6667, 0.6667, 0.259], ["H", 0.6667, 0.1667, 0.259], ["H", 0.8333, 0.5, 0.259], ["H", 0.0, 0.8333, 0.259], ["H", 1.0, 0.3333, 0.259], ["O", 0.2999, 0.4872, 0.9061], ["N", 0.512, 0.5047, 0.9568], ["O", 0.1928, 0.0823, 0.738], ["O", 0.8664, 0.8815, 0.9139], ["N", 0.8419, 0.8197, 0.6924], ["O", 0.9667, 0.9582, 0.6407], ["O", 0.4978, 0.8847, 0.9069], ["Ga", 0.8506, 0.4764, 0.6636], ["Ga", 0.1002, 0.9802, 0.7722], ["N", 0.4172, 0.9663, 0.7386], ["Ga", 0.8201, 0.998, 0.9352], ["O", 0.9907, 0.7381, 0.9117], ["Ga", 0.2451, 0.5413, 0.8373], ["O", 0.7052, 0.8739, 0.8035], ["O", 0.0047, 0.6302, 0.6859], ["N", 0.842, 0.1637, 0.6443], ["Ga", 0.5413, 0.582, 0.8309], ["O", 0.5204, 0.1, 0.8007], ["O", 0.6171, 0.9412, 0.856], ["Hf", 0.5371, 0.4595, 0.7567], ["Ga", 0.3477, 0.5984, 0.775], ["Ga", 0.3713, 0.1129, 0.7276], ["Ga", 0.172, 0.6563, 0.6634], ["Ga", 0.0195, 0.9585, 0.7152], ["O", 0.6561, 0.8487, 0.6429], ["Hf", 0.0363, 0.4732, 0.7218], ["O", 0.503, 0.5764, 0.7921], ["Hf", 0.8813, 0.6438, 0.7627], ["O", 0.7939, 0.1111, 0.9091], ["O", 0.8717, 0.4725, 0.7436], ["O", 0.4324, 0.1237, 0.6899], ["O", 0.1682, 0.4983, 0.6857], ["O", 0.0164, 0.6276, 0.7888], ["O", 0.3334, 0.8042, 0.686], ["Ga", 0.853, 0.8625, 0.825], ["Hf", 0.8439, 0.2999, 0.9346], ["Ga", 0.3433, 0.502, 0.9455], ["Hf", 0.0989, 0.7698, 0.8225], ["Ga", 0.471, 0.289, 0.6647], ["O", 0.5062, 0.2601, 0.7509], ["O", 0.7099, 0.3451, 0.9621], ["O", 0.0385, 0.0111, 0.9587], ["Hf", 0.6495, 0.7009, 0.7099], ["N", 0.2534, 0.0157, 0.9102], ["N", 0.9921, 0.7761, 0.8566], ["Ga", 0.39, 0.0643, 0.8314], ["Ga", 0.6589, 0.6854, 0.9424], ["N", 0.4113, 0.307, 0.9098], ["Ga", 0.5388, 0.8387, 0.8221], ["N", 0.6616, 0.8525, 0.9572], ["N", 0.3256, 0.6589, 0.9582], ["O", 0.4719, 0.4535, 0.6414], ["O", 0.9544, 0.0337, 0.8403], ["Ga", 0.1527, 0.6443, 0.9416], ["Hf", 0.3352, 0.468, 0.6693], ["Ga", 0.967, 0.7764, 0.6705], ["O", 0.0127, 0.8212, 0.743], ["O", 0.2035, 0.3253, 0.9597], ["N", 0.1928, 0.4622, 0.7981], ["O", 0.7236, 0.5179, 0.9029], ["Hf", 0.2091, 0.1739, 0.9326], ["N", 0.8145, 0.6862, 0.9602], ["O", 0.1442, 0.1634, 0.7907], ["O", 0.4874, 0.6647, 0.6842], ["Ga", 0.9098, 0.1466, 0.7352], ["O", 0.6012, 0.5074, 0.7165], ["Ga", 0.4866, 0.8296, 0.9456], ["O", 0.499, 0.9888, 0.6426], ["O", 0.9884, 0.3967, 0.9062], ["O", 0.6493, 0.0081, 0.6871], ["Ga", 0.488, 0.82, 0.6617], ["O", 0.1621, 0.8191, 0.9605], ["Ga", 0.364, 0.7799, 0.7245], ["O", 0.6544, 0.2391, 0.9135], ["Hf", 0.6023, 0.3867, 0.9314], ["Ga", 0.1178, 0.3582, 0.8935], ["Ga", 0.6674, 0.1463, 0.6594], ["O", 0.6959, 0.4642, 0.7818], ["O", 0.2365, 0.6249, 0.7431], ["O", 0.896, 0.9891, 0.753], ["O", 0.1545, 0.3627, 0.8546], ["O", 0.0034, 0.4928, 0.9593], ["O", 0.3315, 0.6619, 0.6411], ["Ga", 0.7138, 0.8523, 0.7647], ["Ga", 0.6016, 0.0038, 0.7257], ["O", 0.1819, 0.8172, 0.6423], ["Hf", 0.8397, 0.9841, 0.6656], ["O", 0.0957, 0.1874, 0.9028], ["O", 0.1608, 0.3389, 0.6428], ["O", 0.7173, 0.6878, 0.7542], ["O", 0.9598, 0.0996, 0.6998], ["Ga", 0.293, 0.9833, 0.6655], ["O", 0.3456, 0.4394, 0.752], ["N", 0.5762, 0.8209, 0.7353], ["O", 0.4112, 0.7927, 0.7916], ["O", 0.8929, 0.3527, 0.6894], ["O", 0.864, 0.1611, 0.9606], ["O", 0.2112, 0.706, 0.9057], ["O", 0.8522, 0.6374, 0.6439], ["O", 0.8493, 0.3249, 0.7996], ["O", 0.5083, 0.1355, 0.8647], ["Ga", 0.0012, 0.3298, 0.6598], ["O", 0.3399, 0.1393, 0.6409], ["O", 0.282, 0.8736, 0.8459], ["O", 0.4703, 0.9784, 0.9606], ["N", 0.5976, 0.6685, 0.9009], ["O", 0.4632, 0.4273, 0.8527], ["O", 0.3494, 0.1534, 0.9627], ["O", 0.0089, 0.4921, 0.6403], ["Ga", 0.4578, 0.4783, 0.8898], ["Hf", 0.1387, 0.1861, 0.8344], ["Ga", 0.3204, 0.9871, 0.9453], ["Ga", 0.5248, 0.7648, 0.8806], ["Ga", 0.3692, 0.1699, 0.8816], ["Hf", 0.6195, 0.0704, 0.8878], ["O", 0.7402, 0.1526, 0.7452], ["N", 0.2715, 0.1252, 0.8466], ["Ga", 0.1721, 0.3203, 0.7692], ["Hf", 0.1616, 0.8307, 0.8857], ["O", 0.1044, 0.5881, 0.8362], ["O", 0.7235, 0.7055, 0.845], ["Hf", 0.7009, 0.285, 0.7729], ["O", 0.9571, 0.8301, 0.7973], ["O", 0.3597, 0.3297, 0.6887], ["N", 0.4346, 0.6714, 0.8455], ["O", 0.1261, 0.9321, 0.6857], ["Ga", 0.3942, 0.9452, 0.7783], ["Ga", 0.97, 0.8273, 0.9429], ["N", 0.6626, 0.3198, 0.6505], ["Ga", 0.0245, 0.4716, 0.8023], ["O", 0.2308, 0.9374, 0.7924], ["N", 0.0439, 0.3244, 0.7442], ["Hf", 0.8215, 0.7121, 0.886]]}, "structure_after_r2scan": {"lattice_angstrom": [[9.567, 5.524, 0.0], [-9.567, 5.524, 0.0], [0.0, 0.0, 46.522]], "sites_fractional": [["Ga", 0.999, 0.4987, 0.5999], ["Ga", 0.1682, 0.833, 0.6022], ["Ga", 0.9973, 0.9978, 0.6023], ["Ga", 0.1661, 0.3333, 0.603], ["Ga", 0.3317, 0.6656, 0.601], ["Ga", 0.3321, 0.1642, 0.602], ["Ga", 0.4982, 0.4971, 0.603], ["Ga", 0.6653, 0.8356, 0.6034], ["Ga", 0.4982, 0.9996, 0.6021], ["Ga", 0.6634, 0.3327, 0.6063], ["Ga", 0.8347, 0.6656, 0.6046], ["Ga", 0.8347, 0.1672, 0.6033], ["N", 0.1656, 0.6664, 0.5881], ["N", 0.3324, 0.9984, 0.5883], ["N", 0.1652, 0.166, 0.5897], ["N", 0.3328, 0.499, 0.5888], ["N", 0.4991, 0.8331, 0.5887], ["N", 0.5006, 0.3317, 0.5894], ["N", 0.6674, 0.6675, 0.591], ["N", 0.8313, 0.9995, 0.5887], ["N", 0.6665, 0.1687, 0.5901], ["N", 0.8287, 0.497, 0.5898], ["N", 0.9998, 0.8312, 0.5896], ["N", 0.0004, 0.3322, 0.5883], ["Ga", 0.1668, 0.6671, 0.5466], ["Ga", 0.3333, 0.9998, 0.5469], ["Ga", 0.1664, 0.1668, 0.5475], ["Ga", 0.3332, 0.4995, 0.5471], ["Ga", 0.5004, 0.8337, 0.547], ["Ga", 0.501, 0.3331, 0.5476], ["Ga", 0.6671, 0.6671, 0.5482], ["Ga", 0.8328, 0.0001, 0.5472], ["Ga", 0.667, 0.1679, 0.548], ["Ga", 0.8314, 0.4991, 0.5477], ["Ga", 0.9997, 0.8327, 0.5475], ["Ga", 0.0, 0.3325, 0.5469], ["N", 0.0, 0.5, 0.5335], ["N", 0.1667, 0.8333, 0.5335], ["N", 0.0, 0.0, 0.5335], ["N", 0.1667, 0.3333, 0.5335], ["N", 0.3333, 0.6667, 0.5335], ["N", 0.3333, 0.1667, 0.5335], ["N", 0.5, 0.5, 0.5335], ["N", 0.6667, 0.8333, 0.5335], ["N", 0.5, 0.0, 0.5335], ["N", 0.6667, 0.3333, 0.5335], ["N", 0.8333, 0.6667, 0.5335], ["N", 0.8333, 0.1667, 0.5335], ["Ga", 0.0, 0.5, 0.4914], ["Ga", 0.1667, 0.8333, 0.4914], ["Ga", 0.0, 0.0, 0.4914], ["Ga", 0.1667, 0.3333, 0.4914], ["Ga", 0.3333, 0.6667, 0.4914], ["Ga", 0.3333, 0.1667, 0.4914], ["Ga", 0.5, 0.5, 0.4914], ["Ga", 0.6667, 0.8333, 0.4914], ["Ga", 0.5, 0.0, 0.4914], ["Ga", 0.6667, 0.3333, 0.4914], ["Ga", 0.8333, 0.6667, 0.4914], ["Ga", 0.8333, 0.1667, 0.4914], ["N", 0.1667, 0.6667, 0.4777], ["N", 0.3333, 1.0, 0.4777], ["N", 0.1667, 0.1667, 0.4777], ["N", 0.3333, 0.5, 0.4777], ["N", 0.5, 0.8333, 0.4777], ["N", 0.5, 0.3333, 0.4777], ["N", 0.6667, 0.6667, 0.4777], ["N", 0.8333, 1.0, 0.4777], ["N", 0.6667, 0.1667, 0.4777], ["N", 0.8333, 0.5, 0.4777], ["N", 0.0, 0.8333, 0.4777], ["N", 1.0, 0.3333, 0.4777], ["Ga", 0.1667, 0.6667, 0.4356], ["Ga", 0.3333, 1.0, 0.4356], ["Ga", 0.1667, 0.1667, 0.4356], ["Ga", 0.3333, 0.5, 0.4356], ["Ga", 0.5, 0.8333, 0.4356], ["Ga", 0.5, 0.3333, 0.4356], ["Ga", 0.6667, 0.6667, 0.4356], ["Ga", 0.8333, 1.0, 0.4356], ["Ga", 0.6667, 0.1667, 0.4356], ["Ga", 0.8333, 0.5, 0.4356], ["Ga", 0.0, 0.8333, 0.4356], ["Ga", 1.0, 0.3333, 0.4356], ["N", 0.0, 0.5, 0.4219], ["N", 0.1667, 0.8333, 0.4219], ["N", 0.0, 0.0, 0.4219], ["N", 0.1667, 0.3333, 0.4219], ["N", 0.3333, 0.6667, 0.4219], ["N", 0.3333, 0.1667, 0.4219], ["N", 0.5, 0.5, 0.4219], ["N", 0.6667, 0.8333, 0.4219], ["N", 0.5, 0.0, 0.4219], ["N", 0.6667, 0.3333, 0.4219], ["N", 0.8333, 0.6667, 0.4219], ["N", 0.8333, 0.1667, 0.4219], ["Ga", 0.0, 0.5, 0.3798], ["Ga", 0.1667, 0.8333, 0.3798], ["Ga", 0.0, 0.0, 0.3798], ["Ga", 0.1667, 0.3333, 0.3798], ["Ga", 0.3333, 0.6667, 0.3798], ["Ga", 0.3333, 0.1667, 0.3798], ["Ga", 0.5, 0.5, 0.3798], ["Ga", 0.6667, 0.8333, 0.3798], ["Ga", 0.5, 0.0, 0.3798], ["Ga", 0.6667, 0.3333, 0.3798], ["Ga", 0.8333, 0.6667, 0.3798], ["Ga", 0.8333, 0.1667, 0.3798], ["N", 0.1667, 0.6667, 0.366], ["N", 0.3333, 1.0, 0.366], ["N", 0.1667, 0.1667, 0.366], ["N", 0.3333, 0.5, 0.366], ["N", 0.5, 0.8333, 0.366], ["N", 0.5, 0.3333, 0.366], ["N", 0.6667, 0.6667, 0.366], ["N", 0.8333, 1.0, 0.366], ["N", 0.6667, 0.1667, 0.366], ["N", 0.8333, 0.5, 0.366], ["N", 0.0, 0.8333, 0.366], ["N", 1.0, 0.3333, 0.366], ["H", 0.3333, 1.0, 0.3441], ["H", 0.1667, 0.1667, 0.3441], ["H", 0.3333, 0.5, 0.3441], ["H", 0.5, 0.8333, 0.3441], ["H", 0.6667, 0.6667, 0.3441], ["H", 0.6667, 0.1667, 0.3441], ["H", 0.8333, 0.5, 0.3441], ["H", 0.0, 0.8333, 0.3441], ["H", 1.0, 0.3333, 0.3441], ["Ga", 0.9981, 0.5005, 0.9998], ["Ga", 0.1642, 0.8303, 0.0017], ["Ga", 0.0067, 0.0017, 0.0001], ["Ga", 0.1694, 0.3331, 0.0001], ["Ga", 0.332, 0.6663, 0.0003], ["Ga", 0.3377, 0.1694, 0.0021], ["Ga", 0.504, 0.5034, 0.9985], ["Ga", 0.6678, 0.8375, 0.9991], ["Ga", 0.4977, 0.0011, 0.0014], ["Ga", 0.6731, 0.3372, 0.001], ["Ga", 0.8265, 0.6677, 0.9989], ["Ga", 0.8377, 0.1654, 0.0004], ["N", 0.1656, 0.665, 0.0142], ["N", 0.3314, 0.9988, 0.0148], ["N", 0.1693, 0.1683, 0.0143], ["N", 0.3347, 0.5003, 0.0135], ["N", 0.4995, 0.8349, 0.0138], ["N", 0.5052, 0.337, 0.0137], ["N", 0.6627, 0.6702, 0.0145], ["N", 0.8382, 0.0, 0.0134], ["N", 0.6691, 0.1659, 0.0133], ["N", 0.8361, 0.5052, 0.0143], ["N", 0.9996, 0.8331, 0.0138], ["N", 0.0024, 0.3346, 0.0133], ["Ga", 0.1665, 0.6661, 0.056], ["Ga", 0.3329, 0.9996, 0.0564], ["Ga", 0.1665, 0.1668, 0.0561], ["Ga", 0.3342, 0.5001, 0.0554], ["Ga", 0.5002, 0.8331, 0.0557], ["Ga", 0.5013, 0.335, 0.0557], ["Ga", 0.6659, 0.667, 0.0556], ["Ga", 0.8337, 0.9993, 0.0555], ["Ga", 0.6671, 0.1667, 0.0557], ["Ga", 0.8342, 0.5017, 0.0558], ["Ga", 0.9991, 0.8329, 0.0556], ["Ga", 0.0008, 0.334, 0.0555], ["N", 0.0, 0.5, 0.0696], ["N", 0.1667, 0.8333, 0.0696], ["N", 0.0, 0.0, 0.0696], ["N", 0.1667, 0.3333, 0.0696], ["N", 0.3333, 0.6667, 0.0696], ["N", 0.3333, 0.1667, 0.0696], ["N", 0.5, 0.5, 0.0696], ["N", 0.6667, 0.8333, 0.0696], ["N", 0.5, 0.0, 0.0696], ["N", 0.6667, 0.3333, 0.0696], ["N", 0.8333, 0.6667, 0.0696], ["N", 0.8333, 0.1667, 0.0696], ["Ga", 0.0, 0.5, 0.1117], ["Ga", 0.1667, 0.8333, 0.1117], ["Ga", 0.0, 0.0, 0.1117], ["Ga", 0.1667, 0.3333, 0.1117], ["Ga", 0.3333, 0.6667, 0.1117], ["Ga", 0.3333, 0.1667, 0.1117], ["Ga", 0.5, 0.5, 0.1117], ["Ga", 0.6667, 0.8333, 0.1117], ["Ga", 0.5, 0.0, 0.1117], ["Ga", 0.6667, 0.3333, 0.1117], ["Ga", 0.8333, 0.6667, 0.1117], ["Ga", 0.8333, 0.1667, 0.1117], ["N", 0.1667, 0.6667, 0.1254], ["N", 0.3333, 1.0, 0.1254], ["N", 0.1667, 0.1667, 0.1254], ["N", 0.3333, 0.5, 0.1254], ["N", 0.5, 0.8333, 0.1254], ["N", 0.5, 0.3333, 0.1254], ["N", 0.6667, 0.6667, 0.1254], ["N", 0.8333, 1.0, 0.1254], ["N", 0.6667, 0.1667, 0.1254], ["N", 0.8333, 0.5, 0.1254], ["N", 0.0, 0.8333, 0.1254], ["N", 1.0, 0.3333, 0.1254], ["Ga", 0.1667, 0.6667, 0.1675], ["Ga", 0.3333, 1.0, 0.1675], ["Ga", 0.1667, 0.1667, 0.1675], ["Ga", 0.3333, 0.5, 0.1675], ["Ga", 0.5, 0.8333, 0.1675], ["Ga", 0.5, 0.3333, 0.1675], ["Ga", 0.6667, 0.6667, 0.1675], ["Ga", 0.8333, 1.0, 0.1675], ["Ga", 0.6667, 0.1667, 0.1675], ["Ga", 0.8333, 0.5, 0.1675], ["Ga", 0.0, 0.8333, 0.1675], ["Ga", 1.0, 0.3333, 0.1675], ["N", 0.0, 0.5, 0.1812], ["N", 0.1667, 0.8333, 0.1812], ["N", 0.0, 0.0, 0.1812], ["N", 0.1667, 0.3333, 0.1812], ["N", 0.3333, 0.6667, 0.1812], ["N", 0.3333, 0.1667, 0.1812], ["N", 0.5, 0.5, 0.1812], ["N", 0.6667, 0.8333, 0.1812], ["N", 0.5, 0.0, 0.1812], ["N", 0.6667, 0.3333, 0.1812], ["N", 0.8333, 0.6667, 0.1812], ["N", 0.8333, 0.1667, 0.1812], ["Ga", 0.0, 0.5, 0.2233], ["Ga", 0.1667, 0.8333, 0.2233], ["Ga", 0.0, 0.0, 0.2233], ["Ga", 0.1667, 0.3333, 0.2233], ["Ga", 0.3333, 0.6667, 0.2233], ["Ga", 0.3333, 0.1667, 0.2233], ["Ga", 0.5, 0.5, 0.2233], ["Ga", 0.6667, 0.8333, 0.2233], ["Ga", 0.5, 0.0, 0.2233], ["Ga", 0.6667, 0.3333, 0.2233], ["Ga", 0.8333, 0.6667, 0.2233], ["Ga", 0.8333, 0.1667, 0.2233], ["N", 0.1667, 0.6667, 0.2371], ["N", 0.3333, 1.0, 0.2371], ["N", 0.1667, 0.1667, 0.2371], ["N", 0.3333, 0.5, 0.2371], ["N", 0.5, 0.8333, 0.2371], ["N", 0.5, 0.3333, 0.2371], ["N", 0.6667, 0.6667, 0.2371], ["N", 0.8333, 1.0, 0.2371], ["N", 0.6667, 0.1667, 0.2371], ["N", 0.8333, 0.5, 0.2371], ["N", 0.0, 0.8333, 0.2371], ["N", 1.0, 0.3333, 0.2371], ["H", 0.3333, 1.0, 0.259], ["H", 0.1667, 0.1667, 0.259], ["H", 0.3333, 0.5, 0.259], ["H", 0.5, 0.8333, 0.259], ["H", 0.6667, 0.6667, 0.259], ["H", 0.6667, 0.1667, 0.259], ["H", 0.8333, 0.5, 0.259], ["H", 0.0, 0.8333, 0.259], ["H", 1.0, 0.3333, 0.259], ["O", 0.2942, 0.4923, 0.9066], ["N", 0.5076, 0.5096, 0.9571], ["O", 0.1845, 0.1005, 0.738], ["O", 0.8596, 0.8891, 0.9147], ["N", 0.8387, 0.8326, 0.6929], ["O", 0.9663, 0.9754, 0.641], ["O", 0.4902, 0.8922, 0.9074], ["Ga", 0.8502, 0.4877, 0.6633], ["Ga", 0.0918, 0.9953, 0.7729], ["N", 0.404, 0.9778, 0.7385], ["Ga", 0.8094, 0.0033, 0.935], ["O", 0.984, 0.7463, 0.9117], ["Ga", 0.2318, 0.5502, 0.8374], ["O", 0.6884, 0.8862, 0.8038], ["O", 0.0092, 0.6458, 0.6847], ["N", 0.8422, 0.1767, 0.6442], ["Ga", 0.5322, 0.5947, 0.8311], ["O", 0.5059, 0.1069, 0.8012], ["O", 0.6063, 0.9492, 0.8561], ["Hf", 0.5253, 0.4708, 0.7566], ["Ga", 0.334, 0.6068, 0.7754], ["Ga", 0.36, 0.1255, 0.7276], ["Ga", 0.1736, 0.6701, 0.6629], ["Ga", 0.016, 0.9774, 0.7151], ["O", 0.6564, 0.8617, 0.6431], ["Hf", 0.0359, 0.4953, 0.7211], ["O", 0.4907, 0.586, 0.7923], ["Hf", 0.8715, 0.6606, 0.7627], ["O", 0.7828, 0.1158, 0.9092], ["O", 0.8913, 0.5308, 0.7378], ["O", 0.4281, 0.1352, 0.6904], ["O", 0.1678, 0.5113, 0.6852], ["O", 0.9974, 0.6355, 0.7897], ["O", 0.3331, 0.8178, 0.6857], ["Ga", 0.8379, 0.8794, 0.8245], ["Hf", 0.8375, 0.3044, 0.9344], ["Ga", 0.3394, 0.5058, 0.9456], ["Hf", 0.0842, 0.7783, 0.8228], ["Ga", 0.4693, 0.2993, 0.6648], ["O", 0.4876, 0.2686, 0.7523], ["O", 0.7048, 0.3486, 0.962], ["O", 0.0405, 0.0139, 0.9594], ["Hf", 0.6456, 0.7169, 0.7107], ["N", 0.2478, 0.02, 0.9103], ["N", 0.983, 0.782, 0.8575], ["Ga", 0.3694, 0.0676, 0.8317], ["Ga", 0.6523, 0.6907, 0.9426], ["N", 0.4073, 0.3142, 0.91], ["Ga", 0.5222, 0.8465, 0.8228], ["N", 0.6558, 0.8577, 0.9576], ["N", 0.3225, 0.6624, 0.9586], ["O", 0.4695, 0.4631, 0.6415], ["O", 0.9437, 0.048, 0.8406], ["Ga", 0.1505, 0.6483, 0.9421], ["Hf", 0.3344, 0.4794, 0.6696], ["Ga", 0.9621, 0.7859, 0.6718], ["O", 0.0018, 0.8462, 0.7444], ["O", 0.201, 0.329, 0.9603], ["N", 0.1789, 0.472, 0.7983], ["O", 0.718, 0.5263, 0.9024], ["Hf", 0.2033, 0.178, 0.9331], ["N", 0.8076, 0.6884, 0.9601], ["O", 0.1326, 0.1746, 0.7906], ["O", 0.4848, 0.6772, 0.6842], ["Ga", 0.8947, 0.1643, 0.7355], ["O", 0.5923, 0.5221, 0.7167], ["Ga", 0.481, 0.8336, 0.9457], ["O", 0.5021, 0.0003, 0.6422], ["O", 0.9823, 0.4025, 0.9063], ["O", 0.6486, 0.0266, 0.6878], ["Ga", 0.4864, 0.832, 0.6615], ["O", 0.1613, 0.8216, 0.9608], ["Ga", 0.3638, 0.793, 0.7243], ["O", 0.6507, 0.2494, 0.9128], ["Hf", 0.5995, 0.3951, 0.931], ["Ga", 0.1127, 0.3645, 0.894], ["Ga", 0.6682, 0.1597, 0.6593], ["O", 0.6882, 0.4718, 0.7796], ["O", 0.2321, 0.6393, 0.7429], ["O", 0.8739, 0.008, 0.7541], ["O", 0.1465, 0.3723, 0.855], ["O", 0.0005, 0.4957, 0.9597], ["O", 0.3318, 0.673, 0.6408], ["Ga", 0.6974, 0.8673, 0.765], ["Ga", 0.5903, 0.0229, 0.7255], ["O", 0.1852, 0.8304, 0.6421], ["Hf", 0.8386, 0.9983, 0.6657], ["O", 0.09, 0.194, 0.9038], ["O", 0.1608, 0.351, 0.6428], ["O", 0.7039, 0.704, 0.7547], ["O", 0.953, 0.1136, 0.7008], ["Ga", 0.2888, 0.9942, 0.6661], ["O", 0.3327, 0.4496, 0.7522], ["N", 0.5636, 0.8368, 0.7349], ["O", 0.3978, 0.8021, 0.7919], ["O", 0.8909, 0.3665, 0.689], ["O", 0.859, 0.1658, 0.9605], ["O", 0.2045, 0.7088, 0.906], ["O", 0.8503, 0.6486, 0.6442], ["O", 0.831, 0.3348, 0.7997], ["O", 0.4942, 0.1384, 0.8644], ["Ga", 0.0013, 0.3428, 0.66], ["O", 0.3391, 0.1485, 0.641], ["O", 0.2696, 0.8791, 0.8459], ["O", 0.4658, 0.9822, 0.9611], ["N", 0.589, 0.6756, 0.9014], ["O", 0.459, 0.439, 0.8524], ["O", 0.3461, 0.1573, 0.9628], ["O", 0.0073, 0.5024, 0.6399], ["Ga", 0.4521, 0.4847, 0.8897], ["Hf", 0.1284, 0.1985, 0.834], ["Ga", 0.3161, 0.9916, 0.9452], ["Ga", 0.514, 0.7707, 0.881], ["Ga", 0.3591, 0.176, 0.8818], ["Hf", 0.6089, 0.0775, 0.8875], ["O", 0.7214, 0.1727, 0.7462], ["N", 0.2591, 0.1365, 0.847], ["Ga", 0.1576, 0.331, 0.7689], ["Hf", 0.1537, 0.833, 0.8861], ["O", 0.0918, 0.5969, 0.8362], ["O", 0.7147, 0.721, 0.8452], ["Hf", 0.6649, 0.2749, 0.7772], ["O", 0.9486, 0.8472, 0.7986], ["O", 0.3564, 0.3388, 0.6888], ["N", 0.4221, 0.6798, 0.8459], ["O", 0.1224, 0.9446, 0.686], ["Ga", 0.3772, 0.95, 0.7779], ["Ga", 0.9619, 0.8318, 0.9429], ["N", 0.6611, 0.3303, 0.6502], ["Ga", 0.0086, 0.48, 0.8022], ["O", 0.2215, 0.9509, 0.7932], ["N", 0.0281, 0.3406, 0.7451], ["Hf", 0.8139, 0.7214, 0.8859]]}, "definitions": "The barrier for holes is the channel's valence edge less the insulator's, and that for electrons is the insulator's conduction edge less the channel's. By our own rule, the glass's valence edge passes over one filled level for every 20 anions, which in oxides usually puts it 0.2 to 0.7 eV under the highest, and with nitrogen can put it further. Its conduction edge passes over up to as many empty levels that are spread over fewer than ten atoms.", "run_times": ["r²SCAN and HSE06 on the channel's crystal (4 atoms): 11 s on 16 vCPUs (Intel Xeon).", "melt, quench and vibrations of the glass with PET-MAD, 6 runs (115 atoms): 919 to 2,031 s each on 4 vCPUs (AMD EPYC, Intel Xeon).", "r²SCAN relaxation of the glass in the DFT code, 6 runs (115 atoms): 330 to 796 s each on 16 vCPUs (Intel Xeon).", "levels of the glass in the DFT code, once with HSE06 and twice with dielectric-dependent PBE0, 6 runs (115 atoms): 589 to 948 s each on 16 vCPUs (Intel Xeon).", "melt and quench of the insulator on the channel with PET-MAD, 10 runs (301 atoms): 1,231 to 2,508 s each on 16 vCPUs (AMD EPYC).", "r²SCAN relaxation of the stack in the DFT code, 10 runs (391 atoms): 452 to 1,225 s each on 16 vCPUs (AMD EPYC, Intel Xeon)."]}